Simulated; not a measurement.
{"formula": "Ti4C2SbAs", "space_group": "P-6m2", "property": "orbital make-up of the electronic states", "method": {"name": "r²SCAN, with Löwdin's projections of the states", "program": "our DFT code", "known_error": "In our tests on 61 crystals, our DFT code and VASP agreed within 0.05 eV on a centre and 1 point on a share nine times in ten, but another choice of orbitals often changes a share by 10 to 60% of itself, and typically moves a centre by 0.1 eV, or by 0.3 for an early metal's d and 0.7 for a metal's p."}, "notes": ["Our DFT code projects the states on free atoms' orbitals, made orthogonal by Löwdin's method, and our own script averages over energy, so counts and shares are approximate.", "A shell's centre is the mean energy of the middle 80% of its filled states, over all its element's atoms, and its marks are the means around their 10% and 90% points. Its count includes its share of the bonds, so a formally empty shell has one too.", "Energies are from the Fermi level, and states are counted down to −17 eV. A shell may have gaps between its marks, so its centre is a mean and needn't be a level. Weight in a distant band can pull a mark far out, and the centre too.", "Densities of states are of both spins, and are converged to about 5%, except beside narrow peaks and in dips. Those at the Fermi level are averaged over about 0.1 eV, so beside a steep edge they take in its tail.", "The rest of the states lies in shells that aren't named, such as most elements' outer s, or in no orbital, as between the atoms. Most metals' empty p shells aren't projected on, so their neighbours' counts and shares take in part of that weight.", "These states are calculated without spin–orbit coupling, which would split Sb 5p."], "structure": {"cell": {"a": 3.219, "c": 12.547}, "sites": [["Ti", "2g", 0, 0, 0.3541], ["Ti", "2h", "1/3", "2/3", 0.1768], ["C", "2i", "2/3", "1/3", 0.2635], ["Sb", "1a", 0, 0, 0], ["As", "1d", "1/3", "2/3", 0.5]], "relaxed_in": "r²SCAN", "starting_structure": "a calculated one from the Open Quantum Materials Database"}, "values": {"filled_shells": {"Ti 3d": {"electrons_per_atom": 2.9, "centre_eV": -2.62, "lower_mark_eV": null, "upper_mark_eV": -0.4}, "C 2p": {"electrons_per_atom": 3.4, "centre_eV": -3.52, "lower_mark_eV": -5.1, "upper_mark_eV": -2.6}, "Sb 5s": {"electrons_per_atom": 1.6, "centre_eV": -10.25, "lower_mark_eV": -12.8, "upper_mark_eV": -5.4}, "Sb 5p": {"electrons_per_atom": 3.5, "centre_eV": -4.09, "lower_mark_eV": null, "upper_mark_eV": -1.5}, "As 4s": {"electrons_per_atom": 1.6, "centre_eV": -11.24, "lower_mark_eV": -12.8, "upper_mark_eV": -8.4}, "As 4p": {"electrons_per_atom": 3.7, "centre_eV": -3.36, "lower_mark_eV": -5.7, "upper_mark_eV": -0.9}}, "states_at_the_fermi_level_per_eV_per_atom": 0.55, "mean_states_per_eV_per_atom_in_ranges_from_the_fermi_level": {"−1.5 to 0 eV": 0.4, "−0.3 to 0 eV": 0.47, "0 to 0.3 eV": 0.51, "0 to 1.5 eV": 0.57}, "shares_at_the_fermi_level_percent": {"Ti 3d": 74, "Sb 5p": 11, "As 4p": 6, "C 2p": 4, "Sb 5s": 1, "the rest": 3}, "states_at_the_fermi_level_per_eV_per_atom_of_its_element": {"Ti 3d": 0.81, "C 2p": 0.089, "Sb 5s": 0.046, "Sb 5p": 0.5, "As 4s": 0.013, "As 4p": 0.26}}, "ground_state": {"method": "r²SCAN", "program": "our DFT code", "energy_above_hull_meV_per_atom": 22, "magnetic_order": "none"}, "notes_on_the_results": {"notes": ["Part of Ti 3d lies far down, among the s bands, which pull its lower mark down to −7.2 eV, so that isn't given as a value.", "Part of Sb 5p lies far down, among the s bands, which pull its lower mark down to −7.9 eV, so that isn't given as a value.", "Within 1.5 eV of the Fermi level the density of states, per eV and atom and averaged over about 0.1 eV, is highest (0.74) at −0.55 eV. It stays above half of that from −0.78 to −0.33 eV. Within 1.5 eV of the Fermi level it is lowest (0.25) at −1.05 eV."]}, "run_times": {"this_property": ["Our DFT code, r²SCAN single point with density of states (8 atoms, 507 k-points, 3,174-point k-mesh for the density of states): 55 s on 4 vCPUs (AMD EPYC)."]}}